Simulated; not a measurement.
{"formula": "LiCr2TaO6", "space_group": "R3", "property": "magnetic ground state among collinear orders", "method": {"name": "r²SCAN+U (U = 1 eV on Cr)", "program": "dft", "known_error": "On oxides and halides with a U in our tests, it told rightly whether a magnet has a net moment or is an antiferromagnet in 158 of 184, missed measured ordered moments by 0.3 μB on average, and gave an order to 10 of 11 that really have none. Its competing phases and elements may have used any of our builds. Put on one zero, their energies agreed within 0.13 meV per atom in nine of ten, but about one magnetic run in fifty ended in another state."}, "notes": ["The moments are spins alone, and a site's is that within a sphere whose radius is about 0.4 of its atom's shortest bond.", "A label such as Cr1 counts that element's sites, in the structure's order.", "The values with spin–orbit coupling rest on a further run, with no atom moved and the spins started along c. All the others leave it out.", "In our tests on oxides, the gap in r²SCAN with a U missed measured ones by 0.5 eV on average, and was about as often too wide as too narrow."], "caution": "Some of these results are doubtful; see the notes after them.", "structure": {"cell": {"a": 5.07, "c": 13.797}, "sites": [["Li", "3a", 0, 0, 0], ["Cr", "3a", 0, 0, 0.2171], ["Cr", "3a", 0, 0, 0.7152], ["Ta", "3a", 0, 0, 0.5148], ["O", "9b", 0.0201, 0.3458, 0.792], ["O", "9b", 0.0538, 0.6925, 0.2859]], "relaxed_in": "r²SCAN+U (U = 1 eV on Cr)", "starting_structure": "a calculated one from the Alexandria database"}, "values": {"magnetic_order": "antiferromagnetic", "kind_of_order_is_decided_in_this_method": false, "net_moment_μB_per_formula_unit": 0.0, "site_moments_μB": {"Cr1": [2.39, -2.39], "Cr2": [2.42, -2.42]}, "with_spin_orbit": {"sizes_of_spin_moments_μB": {"Cr": 2.4}}, "without_it_on_the_same_k_points": {"sizes_of_spin_moments_μB": {"Cr": 2.4}}, "list_of_orders": [{"order": "parallel spins", "energy_meV_per_magnetic_atom": 0}, {"order": "the ground state's order (spins opposed in all of the Cr1–Cr2 pairs at 3.71 Å and none at 3.74 Å)", "energy_meV_per_magnetic_atom": 0.8}, {"order": "spins opposed in 1/6 of the Cr1–Cr2 pairs at 3.71 Å and 1/6 at 3.74 Å", "energy_meV_per_magnetic_atom": 1.5}, {"order": "spins opposed in 1/3 of the Cr1–Cr2 pairs at 3.71 Å and 1/3 at 3.74 Å", "energy_meV_per_magnetic_atom": 3.0}]}, "ground_state": {"method": "r²SCAN+U", "program": "dft", "energy_above_hull_meV_per_atom": 68}, "notes_on_the_results": {"notes": ["By their coarse meshes of k-points, the list's energies can be several meV off.", "The magnetic order is undecided, since the lowest states are too close to rank with confidence. One of them has a net moment of 6.0 μB per formula unit, and the values are for another. Spins are opposed in all of the Cr1–Cr2 pairs at 3.71 Å and in none at 3.74 Å. The spins form (001) layers 2.3 Å apart, two up and two down.", "This is the lowest state found from ten collinear starts. The list's distances and energies, per Cr, are from rougher runs with fewer k-points, on the structure relaxed from parallel spins. With the two compared states relaxed and with the full k-points, this state lies 0.4 meV per Cr below parallel spins. The gap depends on the order: in r²SCAN+U and on the same k-points, another state, with a net moment of 6.0 μB per formula unit, has a gap that is 0.32 eV narrower. The list leaves out further states, from +3.6 up."]}}